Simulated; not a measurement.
{"step": "MoH* → Mo* + H*", "face": "hexagonal MoSi₂(10-11)", "about": "Part of a network of reactions for the thermal atomic layer deposition of MoSi2 on itself. The slab was cut from the crystal at rev-vdW-DF2's lattice (a = 4.612, c = 6.600 Å), and is 6.8 Å thick, with its lowest 45% of atoms held and Si outermost. In rev-vdW-DF2 it had the lowest surface energy, by only 0.7%, of 24 endings of 6 low-index faces that aren't polar, each in its smallest cell, at chemical potentials midway between those of the film's equilibria with its two neighbouring solids. In rev-vdW-DF2's tests of this slab with Cl, CO and an adatom, a finer k-mesh than the energies' moved an energy of adsorption by up to 0.02 eV (1.5%), a wider cell (where the site was the same) by 0.02 eV (1.3%), and more held layers by 0.03 eV (2.0%), where the percentages are of those energies' mean size. The solid MoSi2 of a cycle's reactions is the usual form, against which this one's static energy is +0.028 eV an atom in rev-vdW-DF2. The film is taken to be this form of the crystal, though it may grow in another, or be amorphous.", "method": "Plane-wave PAW DFT in our DFT code. rev-vdW-DF2 made the structures and vibrations, from starts that learned potentials proposed, and r²SCAN+rVV10, optB88-vdW and RPBE are single points on those structures. optB88-vdW is close kin to rev-vdW-DF2, so their agreement shows little, and RPBE has no dispersion, so it binds large fragments too weakly. A star marks what is adsorbed. Each fragment is alone in its cell on a clean face, where a film that grows is crowded and rough. Energies are electronic, with no zero-point energy unless they say so. The slab is Mo18Si42, with its lowest 27 atoms held, in a cell of 1.07 nm² by 22.5 Å, with a dipole correction. Its k-mesh is 2×2 shifted for structures and 3×3 for energies, which are extrapolated from a Gaussian smearing of 0.2 eV. Each energy had a search for lower electronic states. rev-vdW-DF2's also tested for a magnet, and the other methods have spin only where it found one. Wavenumbers are with the slab held still, so by the reduced mass the stretch of a bond to one of its atoms is too low, by up to about half where that atom is much the lighter. Reactants and products are each at their lowest found, and apart, from runs that aren't among those timed here. Atoms count as bonded within 1.22 times the sum of their covalent radii plus 0.1 Å, and hollows of different stacking aren't told apart.", "search": "The learned potential PET-MAD began 18 scans and 40 guesses with the bonds half made, and refined the lowest, which it also tried at 24 other places. Another learned potential climbed from 32 copies of the lowest tops. DFT tried 4 of the lowest paths, and a lower one may exist. Moves between sites and conformers are taken to be faster than the step. One calculator jumped between all these structures, which is the likely cause of any warning on its trajectory's energy.", "known_errors": ["Against 15 barriers of small molecules on Ru, Rh, Ir and NiAl, derived from measurements (three are those of functionals that match molecular beams, one of them RPBE), the mean absolute error was 0.41 eV (46% of the mean size) in rev-vdW-DF2, 0.50 (55%) in r²SCAN+rVV10, 0.35 (39%) in optB88-vdW and 0.16 (18%) in RPBE. On average rev-vdW-DF2 put the 7 from the gas 0.56 eV (77%) too low, the 5 splittings on the surface 0.29 eV (31%) too low and the 3 recombinations 0.28 eV (22%) too high. In rev-vdW-DF2, 29 differences between them of over 0.2 eV (0.87 on average) were 58% off, and 86% had the right sign. So rev-vdW-DF2 missed our pass mark (0.2 eV and 25%, with differences under 50% off and 85% right in sign). RPBE met it. Trends between faces are barely tested. No measured case had a halogen, a precursor or a large ligand, or was on Mo or a silicide.", "In all 26 whole reactions that were checked against tabulated enthalpies (of metal halides, carbonyls and RuO₄), all four methods put the way from the gaseous precursor to the film too far uphill, by a mean 1.6 to 1.9 eV a molecule (47% to 57% of the mean size). Their spread doesn't show this error, and how it's shared among the steps is unknown.", "A random 162 steps were searched again on PET-MAD alone, about three times as hard and from another seed. In rev-vdW-DF2 its top was over 0.1 eV lower (about 14% of a typical barrier) in 24, and that much higher in 11. Only 10 of the lower ones were converged saddles that lead to the products, and those were at most 0.5 eV lower.", "As a test of the program alone, VASP made r²SCAN+rVV10 single points on the same structures for 1099 steps of smaller fragments without spin. Its barriers differed from our DFT code's by a mean 0.004 eV (0.6% of their mean size), and by at most 0.03."], "outcome": "The top is a saddle that was converged on DFT's forces, with a negative curvature along its mode. DFT relaxations from its two sides gave the structures before and after it. Those could stop at 0.05 eV/Å, so either may be a shelf and no true minimum.", "top_above_the_reactants_eV": {"rev-vdW-DF2": 0.41, "r²SCAN+rVV10": 0.4, "optB88-vdW": 0.47, "RPBE": 0.43, "range": "0.07 eV, 16% of their mean size (0.07 eV without RPBE)"}, "reaction_energy_eV": {"rev-vdW-DF2": -0.23, "r²SCAN+rVV10": -0.08, "optB88-vdW": -0.26, "RPBE": -0.13, "range": "0.18 eV, 103% of their mean size (0.18 eV without RPBE)", "signs": "agree"}, "rates": {"about": "By transition-state theory, at kT/h over the highest in free energy of the top and the two sides, with no tunnelling, diffusion or count of equivalent paths. Where two fragments meet, a constant is per site, and is to be multiplied by both coverages. The adsorbate's atoms vibrate harmonically on a rigid slab, with imaginary modes and those under 50 cm⁻¹ raised to that, which understates the entropy of what is loosely bound.", "°C": [200, 300, 400], "forward": {"rev-vdW-DF2_zero_point_change_to_the_top_eV": -0.04, "rev-vdW-DF2_prefactor_over_the_top_at_300_°C_per_s": "7.2e+12", "log10_rate_constant_per_s": {"rev-vdW-DF2": [8.9, 9.7, 10.2], "r²SCAN+rVV10": [9.0, 9.7, 10.2], "optB88-vdW": [8.3, 9.1, 9.7], "RPBE": [8.7, 9.4, 10.0], "range": [0.7, 0.6, 0.5], "range_without_RPBE": [0.7, 0.6, 0.5]}}, "backward": {"rev-vdW-DF2_zero_point_change_to_the_top_eV": -0.05, "rev-vdW-DF2_prefactor_over_the_top_at_300_°C_per_s": "7.1e+12", "log10_rate_constant_per_s": {"rev-vdW-DF2": [6.6, 7.8, 8.6], "r²SCAN+rVV10": [8.3, 9.1, 9.7], "optB88-vdW": [5.7, 7.0, 7.9], "RPBE": [7.4, 8.4, 9.1], "range": [2.6, 2.1, 1.8], "range_without_RPBE": [2.6, 2.1, 1.8]}}}, "in_rev-vdW-DF2": {"apart": {"MoH*": "Mo to 1 Mo and 4 Si", "Mo*": "Mo to 2 Mo and 4 Si", "H*": "H to 1 Mo and 1 Si"}, "along_the_path": {"before": {"eV_against_the_top_on_the_structures_mesh": -0.22, "parting_Mo1–H2_Å": 1.89, "bonded": "Mo to 2 Mo and 3 Si; H to 1 Mo"}, "top": {"eV_against_the_top_on_the_structures_mesh": 0.0, "parting_Mo1–H2_Å": 2.59, "bonded": "Mo to 2 Mo and 4 Si; H to 1 Mo"}, "after": {"eV_against_the_top_on_the_structures_mesh": -0.03, "parting_Mo1–H2_Å": 2.93, "bonded": "Mo to 2 Mo and 4 Si; H to 1 Mo and 1 Si"}}, "at_the_top": {"bonds_to_the_slab_Å": {"Mo1–Si(s)": [2.34, 2.37, 2.43, 3.19], "Mo1–Mo(s)": [2.56, 3.38], "H2–Mo(s)": [1.8]}, "bader_charge_e": -0.26, "bader_charges_e": {"Mo1": 0.06, "H2": -0.32}, "work_function_eV": {"clean": 5.07, "with_it": 4.49}, "d_band_centre_of_the_bonded_atoms_when_clean_eV": -0.2, "largest_move_of_a_slab_atom_Å": 0.42, "wavenumbers_cm-1": "483i 150 191 225 445 1525", "structure_Å": "Mo1 0.00 0.00 0.72; H2 2.44 -0.84 0.47; Mo(s) -1.21 -0.98 -2.28; Mo(s) 1.68 -0.57 -1.14; Si(s) -0.26 1.26 -1.27; Si(s) -2.35 0.01 0.11; Si(s) -0.61 -2.18 0.11; Si(s) 2.60 1.72 0.05"}}, "run_times": ["a search for a fragment's poses with the learned potential PET-MAD (62 atoms): 172 s on 16 vCPUs (Intel Xeon).", "a search for a step's saddles with the learned potential PET-MAD (62 atoms): 456 s on 16 vCPUs (Intel Xeon).", "rev-vdW-DF2 search for a saddle and its ends in our DFT code, with the learned potential PET-MAD choosing the steps, 2 runs (62 atoms): 149 to 1,528 s each on 16 vCPUs (AMD EPYC, Intel Xeon).", "rev-vdW-DF2 relaxation of a slab in our DFT code (60 atoms): 35 s on 16 vCPUs (Intel Xeon).", "rev-vdW-DF2 single point on a slab in our DFT code, with a search for lower electronic states, 3 runs (60 to 62 atoms): 17 to 286 s each on 16 vCPUs (AMD EPYC, Intel Xeon).", "r²SCAN+rVV10 single point on a slab in our DFT code, with a search for lower electronic states, 2 runs (60 to 62 atoms): 61 to 77 s each on 16 vCPUs (AMD EPYC).", "optB88-vdW single point on a slab in our DFT code, with a search for lower electronic states, 2 runs (60 to 62 atoms): 101 to 171 s each on 16 vCPUs (Intel Xeon).", "RPBE single point on a slab in our DFT code, with a search for lower electronic states, 2 runs (60 to 62 atoms): 34 to 38 s each on 16 vCPUs (Intel Xeon).", "searches for saddles and their ends with a learned potential, and not DFT (62 atoms): 32 s on one shared H100.", "rev-vdW-DF2 force constants of an adsorbate by finite differences in our DFT code (62 atoms): 235 s on 16 vCPUs (Intel Xeon)."]}